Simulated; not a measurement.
{"formula": "InSe", "space_group": "R3m", "property": "a dopant's or impurity's charge states, levels and formation energy", "of": {"defect": "O on Se's site", "site": ["Se", "3a", 0, 0, 0.4938]}, "series": ["Guests on Se's site in InSe (R3m)", "O on Se's site in different crystals"], "results": {"r²SCAN+rVV10": {"method": {"name": "r²SCAN+rVV10 supercell at one k-point, searched from several starting structures in PBEsol, corrected for its size, and set against HSE06's band edges, with the energies of the states that are stable or nearly so from a larger supercell of 128 atoms at four k-points", "program": "VASP 6.6.1 for the supercells and the alignment of the band edges, and our DFT code for the host's permittivities, gap in HSE06 and competing phases, with our own scripts for the search, the relaxations and the size correction", "known_error": "As it's run here, against 16 measured levels of s and p elements on a site (12 in Si or Ge), this method was 0.09 eV off on average, or 7% of the gap (34% at worst), where guessing mid-gap is 31% off. That passed our mark. It gave no value for 2 more. The tests of the method as it's run here weren't blind: the calculation, and our rules for which values count, were refined after results on those cases had been seen, though nothing was fitted to them. Formation energies were checked only for 8 interstitial 3d metals in Si, and were 0.43 eV (16%) from measured ones on average, and mostly too low.", "formation_energies": "They are VASP's, all raised by 0.09 eV, which is our DFT code's difference from it on single points at a charge of 0, each with its own elements. That is because VASP's PAW files here are lighter."}, "values": {"host_band_gap_in_HSE06_eV": 1.16, "stable_charges": [0], "transition_levels": [], "formation_energy_with_fermi_level_at_valence_band_top_eV": {"0": 0.95, "-1": 2.72}, "formation_energy_with_fermi_level_in_mid_gap_eV": 0.95, "growth_for_these_energies": {"favours_the_defect": "most", "chemical_potentials_from_elements_at_0_K_eV": {"O": -3.19, "Se": -1.31}, "in_equilibrium_with": ["elemental In", "solid In₂O₃ from the Materials Project"]}}, "bader_charges": {"method": "Bader's partition of r²SCAN+rVV10's density in our DFT code, on VASP's structures and spins, in units of e. They are usually much smaller than formal charges.", "by_the_cell's_charge": {"0": {"guest": -1.25, "atom_that_it_replaces": -0.77, "nearest_neighbours": [{"element": "In", "count": 3, "mean_charge": 0.95, "in_the_perfect_crystal": 0.77}]}}}, "second_code": {"method": "Our DFT code repeated the stable states in r²SCAN+rVV10 as single points on VASP's structures and spins, with its own PAW files and its own energies of the elements. It then searched each for a lower electronic state, with the spin free and the atoms held. The structures, the band edges, any change in a larger supercell and any hydrogen-like estimate are taken from the first calculation, so those aren't checked.", "formation_energy_from_the_elements_in_mid_gap": {"VASP_eV": -1.01, "dft_eV": -0.93, "difference_as_percent": 8.5}, "search_by_charge": {"0": "It found no state more than 0.05 eV lower."}}}, "HSE06": {"method": {"name": "HSE06 supercell at one k-point, with the atoms relaxed from where r²SCAN+rVV10 left them after a search in PBEsol, and corrected for its size, with r²SCAN+rVV10's changes of energy in a larger supercell of 128 atoms at four k-points", "program": "Our DFT code, after the semilocal runs in VASP 6.6.1, with our own scripts for the search, the relaxations and the size correction", "known_error": "As it's run here, against 18 measured levels of s and p elements on a site (13 in Si or Ge), this method was 0.08 eV off on average, or 9% of the gap (36% at worst), and mostly too high, where guessing mid-gap is 32% off. That passed our mark. The tests of the method as it's run here weren't blind: the calculation, and our rules for which values count, were refined after results on those cases had been seen, though nothing was fitted to them."}, "values": {"host_band_gap_eV": 1.15, "stable_charges": [0], "transition_levels": []}}, "DD-RSH-CAM": {"method": {"name": "DD-RSH-CAM supercell at one k-point, with the atoms relaxed from where r²SCAN+rVV10 left them after a search in PBEsol, and corrected for its size, with r²SCAN+rVV10's changes of energy in a larger supercell of 128 atoms at four k-points", "program": "Our DFT code, after the semilocal runs in VASP 6.6.1, with our own scripts for the search, the relaxations and the size correction", "known_error": "As it's run here, against 16 measured levels of s and p elements on a site (13 in Si or Ge), this method was 0.10 eV off on average, or 10% of the gap (42% at worst), and mostly too high, where guessing mid-gap is 31% off. That passed our mark. It gave no value for 2 more. The tests of the method as it's run here weren't blind: the calculation, and our rules for which values count, were refined after results on those cases had been seen, though nothing was fitted to them."}, "values": {"host_band_gap_eV": 1.45, "stable_charges": [0], "transition_levels": []}}}, "agreement": "The functionals r²SCAN+rVV10, HSE06 and DD-RSH-CAM agree that this defect stays neutral, with no donor or acceptor level. These results aren't independent: the hybrids start from r²SCAN+rVV10's structures and spins, or from each other's, and try no other charge, and r²SCAN+rVV10 takes HSE06's band edges.", "formation_energy_from_the_elements_in_mid_gap": {"about": "The guest comes from its element at 0 K, and any atom that it replaces returns to its own, so no compound limits their chemical potentials. The Fermi level is in the middle of HSE06's gap, and each method has its own lowest charge there. The elements have r²SCAN's structures and magnetic orders in each method, but for weak moments and moves worth under 0.05 eV, and any change that r²SCAN found in a larger supercell is added in each. Unless it's noted otherwise, the r²SCAN and rev-vdW-DF2 values are VASP's, shifted by our DFT code's difference from it on single points in r²SCAN. The HSE06 value comes from the same code and supercells as its levels, with no dispersion forces. The rev-vdW-DF2 value comes from single points in VASP on r²SCAN's structures and spins, at each charge within 0.5 eV of the lowest in r²SCAN. HSE06's and rev-vdW-DF2's formation energies haven't been checked against measurements.", "r²SCAN+rVV10": {"program": "VASP, shifted towards our DFT code", "charge": 0, "energy_eV": -0.93}, "HSE06": {"program": "our DFT code", "charge": 0, "energy_eV": -0.75, "by_charge_with_fermi_level_at_valence_band_top_eV": {"0": -0.75}}, "rev-vdW-DF2": {"program": "VASP, shifted towards our DFT code", "charge": 0, "energy_eV": -1.11}, "agreement": {"on_the_sign": "they agree", "spread_eV": 0.36, "spread_as_percent_of_the_mean_size": 39}}, "explaining_quantities": {"about": "These are for the first supercell, and the charges that came out stable, except those whose energy is only an estimate. Each functional relaxes from the last one's structure, and stops once it's predicted to gain under 8 meV more (16 in r²SCAN, after its first step), so distances may be a few hundredths of an Å off its own minimum, or still the last one's. One k-point can split bonds that should be equal, by as much as 6% for a soft centre in a narrow gap, and so a splitting of that size doesn't show a real distortion. A guest's move off its site may be false too. Orbitals are Kohn–Sham ones at the supercell's one k-point, which misses the band edges, and count from that functional's own valence-band top with no correction for the cell's charge, so they aren't transition levels. The nearest atoms needn't all be bonded.", "host_band_edges_on_r²SCAN+rVV10's_structure_with_the_mean_potentials_aligned": {"r²SCAN+rVV10": {"valence_band_top_eV": 0.0, "conduction_band_bottom_eV": 0.79}, "HSE06": {"valence_band_top_eV": -0.2, "conduction_band_bottom_eV": 0.96}}, "host_static_permittivity_in_r²SCAN_principal_values": [7.6, 10.7, 10.7], "r²SCAN+rVV10": {"moments_and_shares": "within VASP's atomic spheres", "nearest_atoms_of_the_replaced_atom_Å": {"In": [2.65, 2.65, 2.65]}, "by_charge": {"0": {"no_atom_moved_in_this_functional": true, "nearest_atoms_Å": {"In": [2.17, 2.17, 2.17]}, "guest_off_its_site_Å": 0.77, "largest_move_of_a_host_atom_Å": 0.24, "the_cell's_moment_μB": 0, "highest_filled_orbital": {"eV": -0.15, "percent_on_the_guest": 2}, "lowest_empty_orbital": {"eV": 1.34, "percent_on_the_guest": 4}}}}, "HSE06": {"moments_and_shares": "Hirshfeld's and Voronoi's, in our DFT code", "nearest_atoms_of_the_replaced_atom_Å": {"In": [2.64, 2.64, 2.64]}, "by_charge": {"0": {"nearest_atoms_Å": {"In": [2.15, 2.16, 2.16]}, "guest_off_its_site_Å": 0.77, "largest_move_of_a_host_atom_Å": 0.24, "the_cell's_moment_μB": 0, "highest_filled_orbital": {"eV": -0.17, "percent_on_the_guest": 2}, "lowest_empty_orbital": {"eV": 1.76, "percent_on_the_guest": 7}}}}, "DD-RSH-CAM": {"moments_and_shares": "Hirshfeld's and Voronoi's, in our DFT code", "nearest_atoms_of_the_replaced_atom_Å": {"In": [2.64, 2.64, 2.64]}, "by_charge": {"0": {"nearest_atoms_Å": {"In": [2.12, 2.12, 2.12]}, "guest_off_its_site_Å": 0.8, "largest_move_of_a_host_atom_Å": 0.26, "the_cell's_moment_μB": 0, "highest_filled_orbital": {"eV": -0.2, "percent_on_the_guest": 1}, "lowest_empty_orbital": {"eV": 2.0, "percent_on_the_guest": 7}}}}}, "structure": {"host": {"relaxed_in": "r²SCAN+rVV10", "relaxed_by": "our DFT code", "cell": {"a": 4.019, "c": 25.252}, "sites": [["In", "3a", 0, 0, 0], ["In", "3a", 0, 0, 0.1103], ["Se", "3a", 0, 0, 0.2832], ["Se", "3a", 0, 0, 0.4938]], "starting_structure": "a calculated one from the Materials Project"}, "defect_in_r²SCAN+rVV10": {"supercell_vectors_Å": [[-8.038, 2.32, -8.417], [-2.01, -8.122, -8.417], [-10.048, 1.16, 8.417]], "the_16_nearest_atoms_from_the_guest_by_charge_Å": {"0": [["In", 1.82, 1.04, -0.56], ["In", 0.0, -2.1, -0.55], ["In", -1.81, 1.07, -0.55], ["Se", -3.88, 0.02, 0.76], ["Se", -1.94, -3.37, 0.76], ["Se", 1.95, 3.37, 0.73], ["Se", 3.91, -0.01, 0.74], ["Se", 1.97, -3.4, 0.72], ["Se", -1.96, 3.42, 0.74], ["In", 0.0, -2.27, -3.35], ["In", -1.98, 1.15, -3.34], ["In", 1.97, 1.14, -3.36], ["Se", 0.01, -2.3, 3.88], ["Se", -2.0, 1.17, 3.89], ["Se", 2.01, 1.17, 3.89], ["In", -4.02, -2.31, -0.49]]}}}, "notes": {"on all the methods": ["Charges from +2 to −2 were calculated, in a supercell of 48 atoms whose images lie 11.9 Å apart. There, at one mean-value k-point, away from Γ, VASP relaxed 41 defect structures with PBEsol, and then, with r²SCAN+rVV10, the best at each charge that the defect held. A relaxation stops, often at its first step in the second functional, once it is predicted to gain under 4 meV more in the first or 8 meV in the second (16 after its first step), and that gain is counted. One that runs out of steps may have up to 50 meV left. The size correction (after Kumagai and Oba) uses a static permittivity of 7.6 to 10.7 by axis. Of the structures in PBEsol, 4 began from random distortions on the reported site, at a charge of 0. Where PBEsol left other forms near the best there, the lowest few were relaxed in r²SCAN+rVV10 too. That stage found no clearly lower state that is counted. Each of two sites of Se had its own search through the charges. The numbers here are for the site Se2, on which the defect costs least in r²SCAN+rVV10, to within 0.1 eV, in mid-gap.", "The levels on the other site are only for information, and are from r²SCAN+rVV10's energies in the first supercell, counted from HSE06's valence-band top. On Se1 it costs as much in mid-gap, and has no level in the gap.", "An electron that might trap itself beside it wasn't sought.", "Only the nearest neighbours are listed, so longer bonds may be left out.", "An element's sites are numbered in the order in which the structure lists them.", "Every value leaves out spin–orbit coupling, which in r²SCAN+rVV10 narrows the host's gap by 0.02 eV (3%).", "The host was relaxed with its symmetry kept. On a coarser k-mesh that both codes took, VASP's gap with the supercell's PAW files differs from our DFT code's in HSE06 by −0.017 eV (−1.5%), and in DD-RSH-CAM by −0.008 eV (−0.5%).", "DD-RSH-CAM's share of exact exchange comes from the electronic permittivity in r²SCAN, and wasn't made self-consistent. Fitted to the screening in the random-phase approximation on r²SCAN's bands, its inverse range is 1.18 Å⁻¹.", "The search can still miss a lower structure. In 91 settled defects of a random sample, twelve further random starting structures at each charge that they held lowered the least energy at some Fermi level by over 0.1 eV in 11, in r²SCAN's first supercell. The median of those falls was 0.4 eV (17% of the gap), and the largest 1.9 eV. Counting unstable charges too, 27 of 424 states fell by over 0.1 eV. This record's values include no such further random structures.", "To scale any error here, 0.1 eV is 8.7% of this crystal's gap in HSE06. The tests and other runs of ours that the methods' notes cite mostly used earlier builds of the programs."], "on r²SCAN+rVV10": ["Aligned by the mean electrostatic potential, HSE06's valence-band top lies 0.20 eV below r²SCAN+rVV10's, and its conduction-band bottom 0.17 eV above r²SCAN+rVV10's, whose gap is 0.79 eV with the supercell's settings. Unless it is said below, a deep level stays put while those edges move, so its depth changes by that edge's shift.", "With r²SCAN+rVV10, VASP also relaxed the states that are stable or nearly so in a larger supercell, of 128 atoms whose images lie 16.1 Å apart, and corrected them likewise. That changed their energies by 0.00 eV at 0. In that cell they and the perfect crystal were last relaxed with four k-points in place of one, which by itself changed their energies by up to 0.01 eV. The results include those changes, while the structures are the first cell's. Any other charge takes the change of the nearest one that was repeated. Counting from the valence-band top, the first cell alone gave no level in the gap.", "The defect is neutral at every Fermi level, with no level in the gap.", "At a charge of 0, it has 3 In at 2.17 Å, where Se had 3 In at 2.64 Å, and lies 0.8 Å off the site.", "With the Fermi level at the valence-band top, the formation energy is 4.15 eV at a charge of +2 and 4.75 eV at −2. By these runs those charges are never stable, and in a larger cell the defect may not keep them.", "O₂ is taken as no richer than at 1000 K and 1 bar, and all else is at 0 K.", "At a charge of −1, where it isn't stable, the last carriers may be the band's own, which only so small a cell holds near the defect.", "The chemical potentials rest on energies at 0 K in r²SCAN+rVV10, by our DFT code, of the elements, the host and any competing phases, each relaxed within its symmetry and searched for lower magnetic states in small cells. Those phases were picked from lists of known and predicted crystals by earlier calculations and learned potentials' estimates, so one may have been missed. Unmeasured cells that seem to be only the host with a little of the guest weren't counted."], "on HSE06": ["Our DFT code then relaxed the perfect cell and four of the defect's structures in HSE06, on the same lattice but without dispersion forces. The perfect cell's atoms moved by up to 0.03 Å, which gained 0.04 eV, and the defect's structures were given the same moves beforehand. The valence-band top and the gap of 1.15 eV are HSE06's by our DFT code for the crystal's own cell, whose atoms were relaxed likewise, but on a k-mesh and with its symmetry kept. That narrowed the gap by 0.01 eV.", "At each structure's end our DFT code searched for a lower electronic state, with the net spin free. The atoms were held in that search, so it can miss a state that is lower only once they have moved. For the states that count it found none more than 0.03 eV lower.", "With r²SCAN+rVV10, VASP also relaxed the states that are stable or nearly so in a larger supercell, of 128 atoms whose images lie 16.1 Å apart, and corrected them likewise. That changed their energies by 0.00 eV at 0. In that cell they and the perfect crystal were last relaxed with four k-points in place of one, which by itself changed their energies by up to 0.01 eV. HSE06 wasn't run in that cell, and its energies at those charges are given the same changes. Any other charge takes the change of the nearest one that was repeated.", "The defect is neutral at every Fermi level, with no level found in the gap. No positive state was found to be stable in the gap. No negative state was found to be stable in the gap.", "Counting from the valence-band top, the study from r²SCAN+rVV10's energies, in HSE06's gap of 1.16 eV on r²SCAN's structure, has no level in the gap.", "At a charge of 0, it has 3 In at 2.16 Å, where Se had 3 In at 2.63 Å, and lies 0.8 Å off the site.", "The defect's own relaxation in HSE06 gained 0.02 eV at +2, 0.01 eV at 0, 0.01 eV at −1 and 0.01 eV at −2."], "on DD-RSH-CAM": ["Our DFT code then relaxed the perfect cell and four of the defect's structures in DD-RSH-CAM, on the same lattice but without dispersion forces. The perfect cell's atoms moved by up to 0.01 Å, which gained 0.04 eV, and the defect's structures were given the same moves beforehand. The valence-band top and the gap of 1.45 eV are DD-RSH-CAM's by our DFT code for the crystal's own cell, whose atoms were relaxed likewise, but on a k-mesh and with its symmetry kept. That narrowed the gap by 0.03 eV. DD-RSH-CAM's share of exact exchange falls from 100% at short range to 14% at long range, which is the inverse of the crystal's electronic permittivity, and is half way between at 0.4 Å.", "At each structure's end our DFT code searched for a lower electronic state, with the net spin free. The atoms were held in that search, so it can miss a state that is lower only once they have moved. For the states that count it found none more than 0.03 eV lower.", "With r²SCAN+rVV10, VASP also relaxed the states that are stable or nearly so in a larger supercell, of 128 atoms whose images lie 16.1 Å apart, and corrected them likewise. That changed their energies by 0.00 eV at 0. In that cell they and the perfect crystal were last relaxed with four k-points in place of one, which by itself changed their energies by up to 0.01 eV. DD-RSH-CAM wasn't run in that cell, and its energies at those charges are given the same changes. Any other charge takes the change of the nearest one that was repeated.", "The defect is neutral at every Fermi level, with no level found in the gap. No positive state was found to be stable in the gap. No negative state was found to be stable in the gap (though the crossing (0/−1) lies only 0.40 eV inside the conduction band).", "Counting from the valence-band top, the study from r²SCAN+rVV10's energies, in HSE06's gap of 1.2 eV, has no level in the gap.", "At a charge of 0, it has 3 In at 2.12 Å, where Se had 3 In at 2.63 Å, and lies 0.8 Å off the site.", "The defect's own relaxation in DD-RSH-CAM gained 0.04 eV at +2, 0.03 eV at 0, 0.04 eV at −1 and 0.03 eV at −2."]}, "run_times": ["HSE06 single point, with a search for lower states, in our DFT code (48 atoms): 548 s on 8 vCPUs (Intel Xeon).", "HSE06 relaxation, with a search for lower states, in our DFT code, 5 runs (48 atoms): 447 to 1,411 s each on 8 vCPUs (AMD EPYC, Intel Xeon).", "HSE06 band edges of the host in our DFT code, 2 runs (4 atoms): 20 to 24 s each on 16 vCPUs (AMD EPYC, Intel Xeon).", "HSE06 relaxation of the host's own cell in our DFT code (4 atoms): 19 s on 8 vCPUs (Intel Xeon).", "DD-RSH-CAM single point, with a search for lower states, in our DFT code (48 atoms): 1,152 s on 8 vCPUs (Intel Xeon).", "DD-RSH-CAM relaxation, with a search for lower states, in our DFT code, 5 runs (48 atoms): 660 to 6,207 s each on 8 vCPUs (AMD EPYC, Intel Xeon).", "DD-RSH-CAM band edges of the host in our DFT code, 2 runs (4 atoms): 30 to 36 s each on 16 vCPUs (AMD EPYC, Intel Xeon).", "DD-RSH-CAM relaxation of the host's own cell in our DFT code (4 atoms): 23 s on 8 vCPUs (Intel Xeon).", "HSE06 single point of a reference in our DFT code, 2 runs (2 to 3 atoms): 10 to 26 s each on 8 vCPUs (AMD EPYC).", "r²SCAN+rVV10 single point, with a search for lower states, in our DFT code, 2 runs (48 atoms): 100 to 174 s each on 8 vCPUs (Intel Xeon).", "r²SCAN+rVV10 single point of a reference in our DFT code, 2 runs (2 to 3 atoms): 4 to 19 s each on 8 vCPUs (AMD EPYC)."]}